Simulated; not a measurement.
{"formula": "Sr3BN3", "space_group": "P4/mmm", "property": "point defect", "of": {"defect": "interstitial Sr"}, "method": {"name": "HSE06 supercell at one k-point, with the atoms held where r²SCAN left them after a search in PBEsol, and corrected for its size", "program": "VASP 6.6.1, with our DFT code for the band gap and the permittivities, and pydefect 0.10.1 for the correction"}, "notes": ["Charges from +2 to 0 were calculated, in a supercell of 56 atoms whose images lie 10.8 Å apart. There, at one mean-value k-point, away from Γ, VASP relaxed seven defect structures with PBEsol, and then, with r²SCAN, the best at each charge that the defect held. A relaxation stops, often at its first step in the second functional, once it is predicted to gain under 4 meV more in the first or 8 meV in the second, and that gain is counted. One that runs out of steps may have up to 50 meV left. The size correction (after Kumagai and Oba) uses a static permittivity of 17 to 21 by axis.", "Only its likeliest places were calculated, so a lower one may have been missed. Only the nearest neighbours are listed, so longer bonds may be left out."], "caution": "Some of these results are doubtful; see the notes after them.", "values": {"host_band_gap_eV": 1.33, "stable_charges": [2, 1, 0], "further_charges_may_be_stable": true, "transition_levels": [{"charges": "+2/+1", "above_valence_band_eV": null, "below_conduction_band_eV": null}, {"charges": "+1/0", "above_valence_band_eV": null, "below_conduction_band_eV": null}]}, "structure": {"cell": {"a": 3.825, "c": 8.395}, "sites": [["Sr", "1a", 0, 0, 0], ["Sr", "2h", 0.5, 0.5, 0.2858], ["B", "1b", 0, 0, 0.5], ["N", "1c", 0.5, 0.5, 0], ["N", "2g", 0, 0, 0.3392]], "relaxed_in": "r²SCAN", "starting_structure": "a calculated one from the Open Quantum Materials Database"}, "ground_state": {"method": "r²SCAN", "program": "our DFT code", "energy_above_hull_meV_per_atom": 0, "magnetic_order": "none"}, "notes_on_the_results": {"notes": ["VASP then ran HSE06 on three of the defect's structures and on the perfect cell, with the atoms held. Those are the states that were stable in r²SCAN or might become so, and the hybrid hasn't tested any other charge. The valence-band top is the perfect cell's highest level, moved by r²SCAN's step from its k-point to the true top, and the gap of 1.3 eV is HSE06's by our DFT code.", "A carrier that is widely spread in r²SCAN isn't shown to be localised in the hybrid. In so small a cell its exchange with itself and the size correction then make its level too deep, so that isn't settled.", "As the Fermi level rises through the gap, the defect's charge goes from +2 to +1, then 0. (+2/+1) isn't settled, and came out 1.27 eV above the valence-band top and 0.05 eV below the conduction-band bottom. (+1/0) isn't settled: at a charge of 0, a further electron may well be held like the one before it, but this method can't show by how much. It isn't known whether the defect can turn negative.", "Counting from the valence-band top, the study from r²SCAN's energies, in the same gap, has (+2/+1) shallow, about 0.049 eV from the conduction-band bottom by a hydrogen-like model; (+1/0) shallow, about 0.012 eV from the conduction-band bottom by a hydrogen-like model.", "At a charge of +2, it has 4 N at 2.34 to 2.46 Å and 4 Sr at 2.77 to 2.85 Å. At a charge of +1, with one unpaired electron, it has 4 N at 2.39 to 2.50 Å and 4 Sr at 2.75 to 2.91 Å.", "These further numbers aren't settled. By HSE06's own states, at +2, +1 and 0, (+1/0) lies 0.20 eV inside the conduction band.", "The remaining notes are on the crystal's structure and ground state.", "At its size, the gap in r²SCAN is typically 20 to 40% too narrow, by our tests, and can be under half the real one."], "on_the_method": {"known_error": "This sort of defect wasn't checked systematically, but donors' levels deeper than 0.1 eV were 0.3 eV from measured ones on average, and anion vacancies' 0.5 eV."}}, "run_times": {"this_property": ["Our DFT code, r²SCAN single point (7 atoms, 72 k-points): 6 s on 4 vCPUs (Intel Xeon).", "Our DFT code, HSE06 single point (7 atoms, 128 k-points): 18 s on 16 vCPUs (Intel Xeon).", "Our DFT code, r²SCAN single point with band energies (7 atoms, 144 k-points, bands at 4 k-points): 8 s on 4 vCPUs (Intel Xeon).", "Our DFT code, r²SCAN DFPT Γ-point phonons, permittivity and Born charges with their ground state (7 atoms, 192 k-points, 605-point k-mesh for the density and further k-points of its own for the field's response): 23 s on 16 vCPUs (AMD EPYC).", "pydefect, finite-size charge corrections, 9 runs: 2 to 3 s each on 4 vCPUs, summing to 20 s.", "Its runs, timed or not, include those on the perfect crystal, and the semilocal search for the defect's structures."]}}